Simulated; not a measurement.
{"formula": "C10H16CuIN4Se2", "space_group": "C2/c", "property": "relaxed structure and formation energy", "method": {"name": "r²SCAN+rVV10", "program": "dft", "known_error": "On molecular and organic crystals with hydrogen in our tests, none with a Hubbard U, it put 14 formation energies 0.1 eV per atom below their measured enthalpies, and made volumes 5% too small, on average. Its competing phases and elements may have used any of our builds. Put on one zero, their energies agreed within 0.13 meV per atom in nine of ten, but about one magnetic run in fifty ended in another state."}, "notes": ["The values with spin–orbit coupling rest on a further run, with no atom moved. All the others leave it out.", "The hull is built from a list of measured and predicted phases of these elements, in the same method. Most of those were relaxed by a learned potential and then loosely by DFT, which in a few left the potential's cell as it was.", "In our tests the cohesive energies of 22 transition metals missed by 0.4 eV per atom on average, and a compound carries its elements' errors in proportion.", "The formation energy leaves out zero-point energy, which matters with so much hydrogen.", "The cohesive energy is relative to free atoms, and not to free molecules.", "An organic compound can lie far above the hull and still keep, since its bonds change only over high barriers.", "The groups are judged by their atoms' distances, and leave out bonds to metals.", "A label such as N1 counts that element's sites, in the structure's order.", "Our list of phases has no other structure of this formula, so none was compared.", "r²SCAN binds monovalent Cu in halides too weakly against divalent Cu and the metal, by 0.3 to 0.5 eV for each Cu atom in our tests against measurement. So it makes the real CuCl, CuBr and CuI unstable, and halides with less Cu too stable.", "r²SCAN+rVV10 puts Cu's and Ag's filled d levels too high, so such a compound's gap is typically 0.6 to 1.1 eV too narrow, and can close."], "structure": {"cell": {"a": 15.128, "b": 10.828, "c": 11.105, "beta": 120.57}, "sites": [["N", "8f", 0.1165, 0.2224, 0.3994], ["N", "8f", 0.1655, 0.2316, 0.2471], ["H", "8f", 0.0236, 0.1077, 0.4401], ["H", "8f", 0.0616, 0.25, 0.5348], ["H", "8f", 0.0959, 0.4174, 0.4146], ["H", "8f", 0.1503, 0.1258, 0.5814], ["H", "8f", 0.1596, 0.4288, 0.2216], ["H", "8f", 0.1657, 0.107, 0.1045], ["H", "8f", 0.1718, 0.2652, 0.0674], ["H", "8f", 0.2175, 0.3105, 0.7964], ["Cu", "4e", 0, 0.9017, 0.25], ["C", "8f", 0.0862, 0.1737, 0.4949], ["C", "8f", 0.1179, 0.3452, 0.3685], ["C", "8f", 0.1466, 0.1522, 0.3255], ["C", "8f", 0.1482, 0.3512, 0.2728], ["C", "8f", 0.1989, 0.1962, 0.1501], ["Se", "8f", 0.1632, 0.0189, 0.835], ["I", "4e", 0, 0.6661, 0.25]], "relaxed_in": "r²SCAN+rVV10", "before_relaxation": {"source": "a measured one from the Crystallography Open Database", "space_group": "C2/c", "cell": {"a": 15.278, "b": 10.874, "c": 11.19, "beta": 118.56}, "sites": [["N", "8f", 0.1185, 0.2313, 0.3917], ["N", "8f", 0.1629, 0.2356, 0.2349], ["H", "8f", 0.035, 0.135, 0.4507], ["H", "8f", 0.079, 0.2553, 0.5358], ["H", "8f", 0.1036, 0.4209, 0.3934], ["H", "8f", 0.1477, 0.1404, 0.5611], ["H", "8f", 0.154, 0.4253, 0.2173], ["H", "8f", 0.1669, 0.1148, 0.1015], ["H", "8f", 0.1702, 0.252, 0.061], ["H", "8f", 0.2345, 0.309, 0.8216], ["Cu", "4e", 0, 0.9106, 0.25], ["C", "8f", 0.0929, 0.1867, 0.4935], ["C", "8f", 0.1193, 0.3532, 0.3565], ["C", "8f", 0.1455, 0.1599, 0.3171], ["C", "8f", 0.1469, 0.3556, 0.26], ["C", "8f", 0.1941, 0.1948, 0.1352], ["Se", "8f", 0.1603, 0.0105, 0.8276], ["I", "4e", 0, 0.6753, 0.25]]}}, "values": {"formation_energy_eV_per_atom": -0.077, "energy_above_hull_meV_per_atom": 183, "cohesive_energy_eV_per_atom": 4.33, "band_gap_eV": 3.03, "gap_is_direct": false, "least_direct_gap_eV": 3.11, "density_g_per_cm3": 2.29, "volume_Å3_per_atom": 11.52, "magnetic_order": "none", "formation_energy_with_spin_orbit_eV_per_atom": -0.076, "band_gap_with_spin_orbit_eV": 3.01, "least_direct_gap_with_spin_orbit_eV": 3.09, "covalent_groups_of_non_metals_per_formula_unit": {"C5H8N2Se": 2}, "dimensions_of_bonding": 0, "is_polar": false, "nearest_neighbours_Å": {"H–C": 1.08, "N–C": 1.35, "C–Se": 1.87, "Cu–Se": 2.31, "Cu–I": 2.55}, "neighbours": {"N1 and N2": "3 C at 1.35 to 1.45 Å", "H1, H2, H3, H4, H5, H6, H7 and H8": "1 C at 1.08 to 1.09 Å", "Cu": "2 Se at 2.31 Å (136° apart) and 1 I at 2.55 Å [CuSe₂I trigonal plane]", "C1 and C5": "3 H at 1.09 Å and 1 N at 1.45 Å", "C2 and C4": "1 H at 1.08 Å, 1 C at 1.36 Å and 1 N at 1.38 Å (C–C–N 107°)", "C3": "2 N at 1.35 and 1.36 Å (106° apart) and 1 Se at 1.87 Å", "Se": "1 C at 1.87 Å and 1 Cu at 2.31 Å (C–Se–Cu 105°)", "I": "1 Cu at 2.55 Å"}, "lowest_mixture_of_other_formulas": [{"formula": "NH3", "space_group": "P2_13", "share_of_atoms": 0.306, "formation_energy_eV_per_atom": -0.365, "structure_is_from": "the Materials Project"}, {"formula": "C", "share_of_atoms": 0.275}, {"formula": "NH4I", "space_group": "P4/nmm", "share_of_atoms": 0.176, "formation_energy_eV_per_atom": -0.499, "structure_is_from": "the Materials Project"}, {"formula": "CH4", "space_group": "I-43m", "share_of_atoms": 0.096, "formation_energy_eV_per_atom": -0.258, "structure_is_from": "the Materials Project"}, {"formula": "(NH4)2Se5", "space_group": "P2_1/c", "share_of_atoms": 0.088, "formation_energy_eV_per_atom": -0.278, "structure_is_by_analogy": true}, {"formula": "CuSe", "space_group": "P-3m1", "share_of_atoms": 0.059, "formation_energy_eV_per_atom": -0.189, "structure_is_from": "our own calculations"}], "energy_above_that_mixture_meV_per_atom": 183}, "measured": ["Measured at 168 K: a = 15.278 Å, b = 10.874 Å, c = 11.190 Å and β = 118.56° (Kimani et al., Dalton transactions, 2011; COD 7015788). The relaxed volume is 4.1% smaller. In the measured cell, the relaxed fractional coordinates put every atom but H within 0.18 Å of its measured place, and every H within 0.34 Å. A measured place of H is often rough, above all where it was found with X-rays, which hardly see H and put it too near the atom that it is bonded to."], "notes_on_the_results": {"notes": ["DFT reaches this structure both by itself and after a learned potential has taken the relaxation's first steps. No distortion of lower symmetry was looked for, except any that an order of spins or orbitals brings, so the crystal may be unstable against one.", "The strongest bonds, judged by their lengths, form separate CuC₁₀N₄H₁₆Se₂I groups, and the shortest contact between those is H–H at 2.53 Å. Between atoms other than H it is C–C at 3.45 Å.", "The formation energy is relative to N₂ molecules, H₂ molecules, fcc Cu, graphite, trigonal Se and solid I₂.", "No moments survive from a start with parallel spins.", "The band gap is indirect, from Γ to the zone-boundary point k = (0.5, 0.5, −0.5). The least direct gap lies at Γ. Here k is in the reciprocal axes of the conventional cell."]}, "run_times": {"relaxation_and_ground_state": ["The learned potential PET-MAD, first guess at the structure, which DFT may not use (68 atoms): 29 s on 4 vCPUs (Intel Xeon).", "r²SCAN+rVV10 single point, 3 runs (68 atoms): from 5 s (12 k-points) to 36 s (16 k-points, spin-polarised) on 16 vCPUs, summing to 69 s.", "r²SCAN+rVV10 relaxation, 5 runs (68 atoms): from 11 s (9 k-points, 8 steps) to 86 s (16 k-points, 12 steps) on 16 vCPUs, summing to 3.1 min.", "r²SCAN+rVV10 single point with band energies, 2 runs (68 atoms, 16 k-points): 38 s (bands at 36 k-points) and 68 s (bands at 59 k-points) on 16 vCPUs (Intel Xeon).", "r²SCAN+rVV10+SOC single point with band energies (68 atoms, 12 k-points, bands at 13 k-points): 20 s on 16 vCPUs (AMD EPYC).", "Together these used 1.7 vCPU-hours."]}}